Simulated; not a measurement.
{"formula": "ZrSi", "space_group": "Cmcm", "property": "shifts of the vibrations at Γ with pressure", "method": {"name": "harmonic modes at Γ, from force constants by perturbation theory in r²SCAN, in cells with 2% less and more volume, with the shape and atoms relaxed", "program": "The DFT code, with our own scripts for the modes and their slopes", "known_error": "In our only test on a metal, Sb, the slope was nearly twice the measured one, while in 14 insulators without moments, half of 62 measured slopes, all under 10 cm⁻¹ per GPa, were met within 0.4."}, "notes": ["A Grüneisen parameter is −d ln ν/d ln V, and a slope is that times the frequency over the bulk modulus, both at zero pressure and 0 K.", "In our tests, two codes' Grüneisen parameters differed by up to 0.15 for lines above 170 cm⁻¹, and mostly by up to 0.4 for those from 90 to 150, and none under 90 was compared. For a line near 90 cm⁻¹ that pressure softens fast, they were −5.9 and −4.4.", "The k-points can move a metal's low modes far: in our tests a denser mesh raised one by half in one metal, and made a large imaginary one real in another."], "caution": "Some of these results are doubtful; see the notes after them.", "values": {"highest_mode_slope_cm-1_per_GPa": 5.3, "highest_mode_gruneisen_parameter": 1.96, "least_gruneisen_parameter_of_modes_from_50_cm-1": 1.41, "modes": [{"frequency_cm-1": 162, "symmetry": "B1g", "allowed_in": "Raman", "gruneisen_parameter": 1.6, "slope_cm-1_per_GPa": 1.8, "kinetic_energy_and_motion": "Zr 81%, Si 19%"}, {"frequency_cm-1": 163, "symmetry": "B3g", "allowed_in": "Raman", "gruneisen_parameter": 1.8, "slope_cm-1_per_GPa": 2.0, "kinetic_energy_and_motion": "Zr 93%"}, {"frequency_cm-1": 198, "symmetry": "Ag", "allowed_in": "Raman", "gruneisen_parameter": 1.6, "slope_cm-1_per_GPa": 2.1, "kinetic_energy_and_motion": "Zr 95%"}, {"frequency_cm-1": 307, "symmetry": "B2u", "allowed_in": "infrared", "gruneisen_parameter": 1.61, "slope_cm-1_per_GPa": 3.3, "kinetic_energy_and_motion": "Si 76%, Zr 24%"}, {"frequency_cm-1": 310, "symmetry": "B1u", "allowed_in": "infrared", "gruneisen_parameter": 1.57, "slope_cm-1_per_GPa": 3.3, "kinetic_energy_and_motion": "Si 76%, Zr 24%"}, {"frequency_cm-1": 319, "symmetry": "B1g", "allowed_in": "Raman", "gruneisen_parameter": 1.48, "slope_cm-1_per_GPa": 3.2, "kinetic_energy_and_motion": "Si 81%, Zr 19%"}, {"frequency_cm-1": 354, "symmetry": "B3u", "allowed_in": "infrared", "gruneisen_parameter": 1.41, "slope_cm-1_per_GPa": 3.4, "kinetic_energy_and_motion": "Si 76%, Zr 24%"}, {"frequency_cm-1": 369, "symmetry": "Ag", "allowed_in": "Raman", "gruneisen_parameter": 1.83, "slope_cm-1_per_GPa": 4.5, "kinetic_energy_and_motion": "Si 95%; stretches Si–Si"}, {"frequency_cm-1": 401, "symmetry": "B3g", "allowed_in": "Raman", "gruneisen_parameter": 1.96, "slope_cm-1_per_GPa": 5.3, "kinetic_energy_and_motion": "Si 93%; stretches Si–Si"}], "bulk_modulus_GPa": 149, "percent_change_of_axes_for_1_percent_of_volume": {"a": 0.39, "b": 0.3, "c": 0.31}}, "structure": {"cell": {"a": 3.768, "b": 9.945, "c": 3.761}, "sites": [["Zr", "4c", 0, 0.1451, 0.25], ["Si", "4c", 0, 0.4221, 0.25]], "relaxed_in": "r²SCAN", "starting_structure": "a measured one from the Crystallography Open Database"}, "ground_state": {"method": "r²SCAN", "program": "dft", "energy_above_hull_meV_per_atom": 0, "magnetic_order": "none"}, "notes_on_the_results": {"notes": ["If it's really a metal, free electrons largely hide the infrared lines.", "A separate calculation of its harmonic spectrum, by frozen waves, found no imaginary mode at its own wavevectors."]}, "run_times": {"this_property": ["r²SCAN relaxation in a fixed cell, 6 runs (4 atoms, 3,240 k-points): from 13 s (3 steps) to 37 s (4 steps) on 16 vCPUs, summing to 2.4 min.", "r²SCAN DFPT Γ-point phonons with their ground state, 3 runs (4 atoms, 2,880 k-points): 87 s to 3.7 min each on 16 vCPUs (AMD EPYC), summing to 6.6 min.", "Together these used 2.4 vCPU-hours."]}}